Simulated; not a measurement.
{"formula": "La4Mg5", "space_group": "I4/mmm", "property": "orbital make-up of the electronic states", "method": {"name": "r²SCAN, with Löwdin's projections of the states", "program": "our DFT code", "known_error": "In our tests on 61 crystals, our DFT code and VASP agreed within 0.05 eV on a centre and 1 point on a share nine times in ten, but another choice of orbitals often changes a share by 10 to 60% of itself, and typically moves a centre by 0.1 eV, or by 0.3 for an early metal's d and 0.7 for a metal's p."}, "notes": ["Our DFT code projects the states on free atoms' orbitals, made orthogonal by Löwdin's method, and our own script averages over energy, so counts and shares are approximate.", "A shell's centre is the mean energy of the middle 80% of its filled states, over all its element's atoms, and its marks are the means around their 10% and 90% points. Its count includes its share of the bonds, so a formally empty shell has one too.", "Energies are from the Fermi level, and states are counted down to −12 eV, or −17 for La 5d. A shell may have gaps between its marks, so its centre is a mean and needn't be a level. Weight in a distant band can pull a mark far out, and the centre too.", "Densities of states are of both spins, and are converged to about 5%, except beside narrow peaks and in dips. Those at the Fermi level are averaged over about 0.1 eV, so beside a steep edge they take in its tail.", "The rest of the states lies in shells that aren't named, such as most elements' outer s, or in no orbital, as between the atoms. Most metals' empty p shells aren't projected on, so their neighbours' counts and shares take in part of that weight.", "The d shell of La is wide enough to take in part of the neighbours' states, so its weight in the filled states and at the Fermi level can be too high.", "The f shell of La is empty in the free atom, so its count is mixed in from other states, and its weight in the filled states and at the Fermi level depends much on the projection."], "caution": "The crystal's structure or ground state is in some doubt; see the notes after the results.", "values": {"filled_shells": {"La 5d": {"electrons_per_atom": 2.7, "centre_eV": -1.12, "lower_mark_eV": -2.6, "upper_mark_eV": -0.2}, "La 4f": {"electrons_per_atom": 0.1, "centre_eV": -0.65, "lower_mark_eV": -1.8, "upper_mark_eV": -0.1}}, "states_at_the_fermi_level_per_eV_per_atom": 0.73, "mean_states_per_eV_per_atom_in_ranges_from_the_fermi_level": {"−1.5 to 0 eV": 0.82, "−0.3 to 0 eV": 0.83, "0 to 0.3 eV": 0.75, "0 to 1.5 eV": 1.09}, "shares_at_the_fermi_level_percent": {"La 5d": 62, "La 4f": 6, "the rest": 32}, "states_at_the_fermi_level_per_eV_per_atom_of_its_element": {"La 5d": 1.01, "La 4f": 0.098}}, "structure": {"cell": {"a": 10.242, "c": 5.215}, "sites": [["La", "8i", 0.3234, 0, 0], ["Mg", "2a", 0, 0, 0], ["Mg", "8h", 0.3461, 0.3461, 0]], "relaxed_in": "r²SCAN", "starting_structure": "a calculated one from the Alexandria database"}, "ground_state": {"method": "r²SCAN", "program": "our DFT code", "energy_above_hull_meV_per_atom": 95, "magnetic_order": "antiferromagnetic", "kind_of_order_is_decided_in_this_method": false}, "notes_on_the_results": {"notes": ["Within 1.5 eV of the Fermi level the density of states, per eV and atom and averaged over about 0.1 eV, is highest (1.82) at the upper end of that range. Within 1.5 eV of the Fermi level it is lowest (0.47) at −1.25 eV.", "The remaining notes are on the crystal's structure and ground state.", "The magnetic order is undecided, since the lowest states are too close to rank with confidence. DFT often gives a metal weak moments that the real one lacks, so this one's may not be real."]}, "run_times": {"this_property": ["Our DFT code, r²SCAN single point with density of states, 2 runs (18 atoms, 112 k-points, 637-point k-mesh for the density of states, spin-polarised): 3.2 to 3.4 min each on 16 vCPUs (Intel Xeon)."]}}